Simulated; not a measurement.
{"formula": "GaAlN2", "space_group": "P3m1", "property": "point defect", "of": {"defect": "N vacancy", "site": ["N", "1b", "1/3", "2/3", 0.8698]}, "method": {"name": "r²SCAN supercell at one k-point, searched from several starting structures in PBEsol, corrected for its size, and set against HSE06's band edges", "program": "VASP 6.6.1, with our DFT code for the band edges and the permittivity, and pydefect 0.10.1 for the correction", "known_error": "Seven anion vacancies' levels were 0.6 eV from measured ones on average; formation energies were 0.5 eV off for Schottky and Frenkel pairs, nearly all in halides, and a like calculation of neutral oxygen vacancies was 0.8 eV off."}, "notes": ["The remaining notes are on the crystal's structure and ground state.", "The gap in r²SCAN is typically 20 to 30% too narrow, by our tests."], "caution": "Some of these results are doubtful; see the notes after them.", "structure": {"cell": {"a": 3.143, "c": 5.093}, "sites": [["Ga", "1a", 0, 0, 0], ["Al", "1b", "1/3", "2/3", 0.498], ["N", "1a", 0, 0, 0.3851], ["N", "1b", "1/3", "2/3", 0.8698]], "relaxed_in": "r²SCAN", "starting_structure": "a calculated one from the Materials Project"}, "values": {"host_band_gap_eV": 4.21, "stable_charges": [3, 2, 1, 0, -1], "transition_levels": [{"charges": "+3/+2", "above_valence_band_eV": 0.44, "below_conduction_band_eV": 3.77}, {"charges": "+2/+1", "above_valence_band_eV": 0.45, "below_conduction_band_eV": 3.76}, {"charges": "+1/0", "above_valence_band_eV": 3.54, "below_conduction_band_eV": 0.67}, {"charges": "0/-1", "above_valence_band_eV": 3.84, "below_conduction_band_eV": 0.37}], "formation_energy_with_fermi_level_at_valence_band_top_eV": {"+3": -1.21, "+2": -0.77, "+1": -0.31, "0": 3.23, "-1": 7.07, "-2": 11.82}, "formation_energy_with_fermi_level_in_mid_gap_eV": 1.79, "growth_for_these_energies": {"favours_the_defect": "most", "chemical_potentials_from_elements_at_0_K_eV": {"N": -1.31}, "in_equilibrium_with": ["the phases into which the crystal would decompose, in its place", "elemental Ga", "solid AlN from the Materials Project"]}, "opposite_growth": {"chemical_potentials_from_elements_at_0_K_eV": {"N": -1.03}, "in_equilibrium_with": ["the phases into which the crystal would decompose, in its place", "N₂ gas at 1000 K and 1 bar"], "adds_to_formation_energy_eV": 0.28}, "unpaired_electrons": {"+3": 0, "+2": 1, "+1": 0, "0": 1, "-1": 0}, "capture_of_a_carrier": {"charge_before": 0, "captures": "hole", "zero_phonon_line_eV": 3.54, "relaxation_energy_eV": 0.76, "mean_phonon_energy_meV": 52, "huang_rhys_factor": 14.6, "classical_barrier_to_nonradiative_capture_eV": 2.52, "emission_peak_if_radiative_eV": 2.78, "emission_width_at_300_K_eV": 0.54}}, "ground_state": {"method": "r²SCAN", "program": "our DFT code", "energy_above_hull_meV_per_atom": 8, "magnetic_order": "none"}, "notes_on_the_results": {"notes": ["Charges from +3 to −3 were calculated, in a supercell of 64 atoms whose images lie 9.8 Å apart. There, at one mean-value k-point, away from Γ, VASP relaxed 20 defect structures with PBEsol, and then, with r²SCAN, the best at each charge that the defect held. A relaxation stops, often at its first step in the second functional, once it is predicted to gain under 4 meV more in the first or 8 meV in the second, and that gain is counted. One that runs out of steps may have up to 50 meV left. The size correction (after Kumagai and Oba) uses a static permittivity of 8.6 to 9.7 by axis. Of two sites it is on the one that is lowest at a charge of +3, by 0.97 eV in PBEsol. Its other charges were started only there, and on another site its levels may differ.", "Aligned by the mean electrostatic potential, HSE06's valence-band top lies 0.61 eV below r²SCAN's, and its conduction-band bottom 0.21 eV above r²SCAN's, whose gap is 3.39 eV with the supercell's settings. Unless it is said below, a deep level stays put while those edges move, so its depth changes by that edge's shift.", "At a charge of +3, its nearest Al (at first 1.89 Å away) moves about 0.6 Å outwards, and its 3 nearest Ga (at first 1.93 Å away) move about 0.35 Å outwards. At a charge of +2, with one unpaired electron and 56% of the atoms' spin on three Ga and three N, its nearest Al (at first 1.89 Å away) moves about 0.45 Å outwards, and its 3 nearest Ga (at first 1.93 Å away) move about 0.15 Å outwards. At a charge of +1, its nearest Al (at first 1.89 Å away) moves about 0.2 Å outwards, and its 3 nearest Ga (at first 1.93 Å away) move about 0.05 Å inwards. At a charge of 0, with one unpaired electron and 45% of the atoms' spin on three Ga, its nearest Al (at first 1.89 Å away) moves about 0.1 Å outwards, and its 3 nearest Ga (at first 1.93 Å away) move about 0.1 Å inwards. At a charge of −1, its nearest Al (at first 1.89 Å away) moves by under 0.05 Å on average, and its 3 nearest Ga (at first 1.93 Å away) move about 0.15 Å inwards.", "These energies put the crystal 8 meV per atom above its competing phases of other formulas, which is within the functional's error, so it is taken as level with them, which narrows the chemical potentials' range or fixes them.", "At a charge of 0 the defect can capture a hole from the valence-band top, which frees 3.54 eV. The atoms then move, by 2.5 amu^½ Å in mass-weighted distance, and give 0.76 eV to phonons, so the emission peaks at 2.78 eV. Of that relaxation, 0.21 eV is the correction for the cell's size, mostly for the ions' polarisation beyond it. The motion and its forces are only those within the cell. By the forces that set off that motion, the phonons' mean energy is 52 meV, and so the Huang–Rhys factor is 15. That makes the band 0.47 eV wide at half its height in the cold, and 0.54 eV at 300 K. The two states' parabolas cross 2.5 eV up, which is the classical barrier to capture without light. Any error in HSE06's gap passes into these energies. Stiff modes rule the phonons' mean energy, so the Huang–Rhys factor is a lower bound. In our tests in GaN, this method's emission peaks were 0.15 to 0.9 eV too low.", "With the Fermi level at the valence-band top, the formation energy is 16.91 eV at a charge of −3. By these runs that charge is never stable, and in a larger cell the defect may not keep it.", "N₂ is taken as no richer than at 1000 K and 1 bar, and all else is at 0 K. With the Fermi level less than 0.40 eV above the valence-band top its energy is below zero, so it would form until it had pushed the Fermi level back.", "The size correction reaches 1.6 eV, so the energy at a charge of +3 is less sure. The level (+3/+2) lies inside r²SCAN's own valence band, and would leave the gap if it moved with that edge to HSE06's. The level (+2/+1) lies inside r²SCAN's own valence band, and would leave the gap if it moved with that edge to HSE06's. The charge +2 is stable by only 0.01 eV, which is within this method's error, so it may not be stable at all. HSE06 often makes so wide a gap too narrow, by a few tenths of an eV or, in the widest, by over 2 eV, so levels may lie further from one edge or both than is given, and one just inside the true gap may be missed. The edges' error also passes into the formation energies of charged states, and of those with a shallow or localised carrier."]}, "run_times": {"this_property": ["Our DFT code, r²SCAN single point (4 atoms, 243 k-points): 3 s on 4 vCPUs (AMD EPYC 9R45).", "Our DFT code, HSE06 single point (4 atoms, 144 k-points): 5 s on 16 vCPUs (AMD EPYC).", "Our DFT code, r²SCAN single point with band energies (4 atoms, 450 k-points, bands at 4 k-points): 4 s on 4 vCPUs (AMD EPYC).", "Our DFT code, r²SCAN DFPT Γ-point phonons, permittivity and Born charges with their ground state (4 atoms, 243 k-points, further k-points of its own for the field's response): 25 s on 4 vCPUs (Intel Xeon Platinum 8259CL).", "pydefect, finite-size charge corrections, 25 runs: 2 to 3 s each on 4 vCPUs, summing to 63 s.", "Its runs, timed or not, include those on the perfect crystal, and any on an element, but not those behind its hull of competing phases."]}}